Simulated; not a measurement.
{"step": "TiCpCl* → TiCl* + (Cp)*", "abbreviations": {"Cp": "cyclopentadienyl, C5H5"}, "face": "C49-TiSi₂(021)", "about": "Part of a network of reactions for the thermal atomic layer deposition of TiSi2 on itself. The slab was cut from the crystal at rev-vdW-DF2's lattice (a = 3.537, b = 13.585, c = 3.572 Å), and is 8.6 Å thick, with its lowest 56% of atoms held and Si outermost. In rev-vdW-DF2 it had the lowest surface energy, by only 0.1%, of 34 endings of 9 low-index faces that aren't polar, each in its smallest cell, at chemical potentials midway between those of the film's equilibria with its two neighbouring solids. In rev-vdW-DF2's tests of this slab with Cl, CO and an adatom, a finer k-mesh than the energies' moved an energy of adsorption by up to 0.010 eV (0.7%), a wider cell (where the site was the same) by 0.01 eV (0.8%), and more held layers by 0.04 eV (3.3%), where the percentages are of those energies' mean size. By rev-vdW-DF2's static energies this ending would take up more Si even at the film's Si-poor limit, so a lone fragment here binds to a face that would probably be partly covered. The solid TiSi2 of a cycle's reactions is the usual form, against which this one's static energy is -0.015 eV an atom in rev-vdW-DF2. The film is taken to be this form of the crystal, though it may grow in another, or be amorphous.", "method": "Plane-wave PAW DFT in our DFT code. rev-vdW-DF2 made the structures and vibrations, from starts that learned potentials proposed, and r²SCAN+rVV10, optB88-vdW and RPBE are single points on those structures. optB88-vdW is close kin to rev-vdW-DF2, so their agreement shows little, and RPBE has no dispersion, so it binds large fragments too weakly. A star marks what is adsorbed. Each fragment is alone in its cell on a clean face, where a film that grows is crowded and rough. Energies are electronic, with no zero-point energy unless they say so. The slab is Ti30Si60, with its lowest 50 atoms held, in a cell of 1.36 nm² by 27.5 Å, with a dipole correction. Its k-mesh is 2×2 shifted for structures and 3×3 for energies, which are extrapolated from a Gaussian smearing of 0.2 eV. Each energy had a search for lower electronic states. rev-vdW-DF2's also tested for a magnet, and the other methods have spin only where it found one. Wavenumbers are with the slab held still, so by the reduced mass the stretch of a bond to one of its atoms is too low, by up to about half where that atom is much the lighter. Reactants and products are each at their lowest found, and apart, from runs that aren't among those timed here. Atoms count as bonded within 1.22 times the sum of their covalent radii plus 0.1 Å, and hollows of different stacking aren't told apart.", "search": "The learned potential PET-MAD began 32 scans, and refined the lowest, which it also tried at 24 other places. Another learned potential climbed from 32 copies of the lowest tops. A second search began from a low pose of TiCpCl* that DFT had relaxed. DFT tried 2 of the lowest paths, and a lower one may exist. Moves between sites and conformers are taken to be faster than the step. One calculator jumped between all these structures, which is the likely cause of any warning on its trajectory's energy.", "known_errors": ["Against 15 barriers of small molecules on Ru, Rh, Ir and NiAl, derived from measurements (three are those of functionals that match molecular beams, one of them RPBE), the mean absolute error was 0.41 eV (46% of the mean size) in rev-vdW-DF2, 0.50 (55%) in r²SCAN+rVV10, 0.35 (39%) in optB88-vdW and 0.16 (18%) in RPBE. On average rev-vdW-DF2 put the 7 from the gas 0.56 eV (77%) too low, the 5 splittings on the surface 0.29 eV (31%) too low and the 3 recombinations 0.28 eV (22%) too high. In rev-vdW-DF2, 29 differences between them of over 0.2 eV (0.87 on average) were 58% off, and 86% had the right sign. So rev-vdW-DF2 missed our pass mark (0.2 eV and 25%, with differences under 50% off and 85% right in sign). RPBE met it. Trends between faces are barely tested. No measured case had a halogen, a precursor or a large ligand, or was on Mo or a silicide.", "In all 26 whole reactions that were checked against tabulated enthalpies (of metal halides, carbonyls and RuO₄), all four methods put the way from the gaseous precursor to the film too far uphill, by a mean 1.6 to 1.9 eV a molecule (47% to 57% of the mean size). Their spread doesn't show this error, and how it's shared among the steps is unknown.", "A random 162 steps were searched again on PET-MAD alone, about three times as hard and from another seed. In rev-vdW-DF2 its top was over 0.1 eV lower (about 14% of a typical barrier) in 24, and that much higher in 11. Only 10 of the lower ones were converged saddles that lead to the products, and those were at most 0.5 eV lower.", "As a test of the program alone, VASP made r²SCAN+rVV10 single points on the same structures for 1099 steps of smaller fragments without spin. Its barriers differed from our DFT code's by a mean 0.004 eV (0.6% of their mean size), and by at most 0.03."], "outcome": "The top is a saddle that was converged on DFT's forces, with a negative curvature along its mode. DFT relaxations from its two sides gave the structures before and after it. Those could stop at 0.05 eV/Å, so either may be a shelf and no true minimum. It's the highest point of a path of several stages, not all of which DFT followed.", "top_above_the_reactants_eV": {"rev-vdW-DF2": 1.42, "r²SCAN+rVV10": 1.43, "optB88-vdW": 1.45, "RPBE": 1.04, "range": "0.41 eV, 31% of their mean size (0.03 eV without RPBE)"}, "reaction_energy_eV": {"rev-vdW-DF2": 1.04, "r²SCAN+rVV10": 1.1, "optB88-vdW": 1.06, "RPBE": 0.79, "range": "0.31 eV, 31% of their mean size (0.06 eV without RPBE)", "signs": "agree"}, "rates": {"about": "By transition-state theory, at kT/h over the highest in free energy of the top and the two sides, with no tunnelling, diffusion or count of equivalent paths. Where two fragments meet, a constant is per site, and is to be multiplied by both coverages. The adsorbate's atoms vibrate harmonically on a rigid slab, with imaginary modes and those under 50 cm⁻¹ raised to that, which understates the entropy of what is loosely bound.", "°C": [200, 300, 400], "forward": {"rev-vdW-DF2_zero_point_change_to_the_top_eV": -0.08, "rev-vdW-DF2_prefactor_over_the_top_at_300_°C_per_s": "2.8e+13", "log10_rate_constant_per_s": {"rev-vdW-DF2": [-1.0, 1.6, 3.4], "r²SCAN+rVV10": [-1.1, 1.5, 3.4], "optB88-vdW": [-1.3, 1.4, 3.2], "RPBE": [3.2, 5.0, 6.3], "range": [4.5, 3.6, 3.1], "range_without_RPBE": [0.3, 0.2, 0.2]}}, "backward": {"rev-vdW-DF2_zero_point_change_to_the_top_eV": -0.03, "rev-vdW-DF2_prefactor_over_the_top_at_300_°C_per_s": "4.3e+12", "log10_rate_constant_per_s": {"rev-vdW-DF2": [8.8, 9.5, 10.0], "r²SCAN+rVV10": [9.3, 9.9, 10.4], "optB88-vdW": [8.7, 9.4, 9.9], "RPBE": [10.2, 10.7, 11.0], "range": [1.5, 1.3, 1.1], "range_without_RPBE": [0.6, 0.5, 0.5]}}}, "in_rev-vdW-DF2": {"apart": {"TiCpCl*": "Ti to 3 Si and 3 Ti; Cl to 2 Ti", "TiCl*": "Ti to 4 Si and 2 Ti", "(Cp)*": "C to 1 Si"}, "along_the_path": {"before": {"eV_against_the_top_on_the_structures_mesh": -0.19, "parting_Ti1–C4_Å": 2.59, "bonded": "Ti to 4 Si and 2 Ti; C to 1 Si"}, "top": {"eV_against_the_top_on_the_structures_mesh": 0.0, "parting_Ti1–C4_Å": 3.35, "bonded": "Ti to 4 Si and 2 Ti; C to 1 Si (×2)"}, "after": {"eV_against_the_top_on_the_structures_mesh": -0.04, "parting_Ti1–C4_Å": 3.73, "bonded": "Ti to 4 Si and 2 Ti; C to 1 Si"}}, "at_the_top": {"bonds_to_the_slab_Å": {"Ti1–Si(s)": [2.48, 2.49, 2.65, 2.96], "Ti1–Ti(s)": [2.92, 2.94], "C6–Si(s)": [2.37], "C10–Si(s)": [2.24]}, "own_bonds_Å": {"C2–C4": 1.38, "C4–C6": 1.45, "C6–C8": 1.42, "C2–C10": 1.45, "C8–C10": 1.43, "Ti1–Cl12": 2.25}, "bader_charge_e": 0.31, "bader_charges_e": {"Ti1": 1.25, "C2": -0.04, "C4": -0.08, "C6": -0.19, "C8": -0.07, "C10": -0.26, "Cl12": -0.61}, "work_function_eV": {"clean": 4.95, "with_it": 4.84}, "d_band_centre_of_the_bonded_atoms_when_clean_eV": 1.01, "moment_of_the_cell_μB": 0.29, "largest_move_of_a_slab_atom_Å": 0.22, "wavenumbers_cm-1": "24i 48 56 74 122 134 151 152 180 188 233 395 547 559 725 771 773 798 814 858 899 973 990 1034 1049 1095 1233 1316 1339 1382 1443 3066 3095 3127 3129 3144", "structure_Å": "Ti1 0.00 0.00 0.72; C2 3.35 0.21 2.69; H3 3.20 -0.83 2.96; C4 2.40 1.21 2.73; H5 1.38 1.12 3.10; C6 2.98 2.44 2.21; H7 2.57 3.44 2.35; C8 4.35 2.17 1.96; H9 5.11 2.91 1.73; C10 4.58 0.77 2.17; H11 5.58 0.36 2.38; Cl12 -0.63 -0.47 2.83; Si(s) -0.27 -0.29 -1.90; Ti(s) -0.43 2.27 -1.06; Ti(s) 2.29 -0.12 -1.11; Si(s) -2.25 0.30 -0.30; Si(s) 0.61 -2.18 -0.28; Si(s) 1.95 2.15 0.10; Si(s) 4.59 0.00 0.06"}}, "notes_on_the_results": {"doubts": ["TiCpCl* moves an atom of the slab by 1.51 Å, so it doesn't simply lie on the face as that was cut."]}, "run_times": ["a search for a fragment's poses with the learned potential PET-MAD (102 atoms): 778 s on 16 vCPUs (AMD EPYC).", "a search for a step's saddles with the learned potential PET-MAD, 2 runs (102 atoms): 2,432 to 3,678 s each on 16 vCPUs (AMD EPYC).", "rev-vdW-DF2 search for a saddle and its ends in our DFT code, with the learned potential PET-MAD choosing the steps, 3 runs (102 atoms): 614 to 5,664 s each on 16 vCPUs (AMD EPYC, Intel Xeon).", "rev-vdW-DF2 relaxation of a slab in our DFT code (90 atoms): 52 s on 16 vCPUs (Intel Xeon).", "rev-vdW-DF2 single point on a slab in our DFT code, with a search for lower electronic states, 2 runs (90 atoms): 22 to 345 s each on 16 vCPUs (AMD EPYC).", "r²SCAN+rVV10 single point on a slab in our DFT code, with a search for lower electronic states (90 atoms): 124 s on 16 vCPUs (AMD EPYC).", "optB88-vdW single point on a slab in our DFT code, with a search for lower electronic states (90 atoms): 68 s on 16 vCPUs (Intel Xeon).", "RPBE single point on a slab in our DFT code, with a search for lower electronic states (90 atoms): 38 s on 16 vCPUs (AMD EPYC).", "searches for saddles and their ends with a learned potential, and not DFT (102 atoms): 37 s on one shared H100.", "rev-vdW-DF2 single point on a slab in our DFT code, with a search for lower electronic states (102 atoms): 294 s on 32 vCPUs (AMD EPYC).", "r²SCAN+rVV10 single point on a slab in our DFT code, with a search for lower electronic states (102 atoms): 337 s on 32 vCPUs (Intel Xeon).", "optB88-vdW single point on a slab in our DFT code, with a search for lower electronic states (102 atoms): 198 s on 32 vCPUs (AMD EPYC).", "RPBE single point on a slab in our DFT code, with a search for lower electronic states (102 atoms): 152 s on 32 vCPUs (AMD EPYC).", "rev-vdW-DF2 force constants of an adsorbate by finite differences in our DFT code, 2 runs (102 atoms): 1,083 to 1,407 s each on 16 vCPUs (AMD EPYC)."]}